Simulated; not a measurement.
{"formula": "BaMnSbF", "space_group": "P4/nmm", "property": "magnetic ordering temperature, exchange couplings and magnons", "method": {"name": "r²SCAN linear response, with a classical Monte Carlo", "program": "The DFT code and UppASD 6.0.2"}, "notes": ["These values belong to the calculated collinear order, which may well not be the real one, and another order would have others.", "The spins are turned slightly, with all the electrons free to relax, and the energy is mapped on E = −Σ J e·e over pairs of unit vectors, so a positive J favours parallel spins.", "The Curie–Weiss temperature is much rougher than an ordering temperature, and can have the wrong sign where couplings compete.", "A coupling's neighbours are the number of such pairs that an atom of its first site has, on average.", "With the same couplings, quantum spins S would have mean-field and Curie–Weiss temperatures (S + 1)/S times as large as these classical ones.", "The values leave out spin–orbit coupling.", "The remaining notes are on the crystal's structure and ground state.", "Without a U, the gap in r²SCAN+rVV10 of a compound with moments on an open d shell can be several times too narrow.", "With spin–orbit coupling a gap in r²SCAN+rVV10 is usually too narrow, so it needn't be nearer the real one than the gap without.", "r²SCAN+rVV10 can choose the wrong magnetic order, or give one to a crystal that really has none."], "caution": "Some of these results are doubtful; see the notes after them.", "values": {"neel_temperature_K": 173, "mean_field_temperature_K": 745, "curie_weiss_temperature_K": -1650, "model_keeps_the_order": true, "magnon_bandwidth_meV": 84, "fastest_magnon_speed_km_per_s": 23, "mean_spins_with_what_they_induce_μB": {"Mn": 4.65}, "chief_couplings": [{"pair": "Mn–Mn", "distance_Å": 3.15, "neighbours": 4, "spins": "opposed", "J_meV": -77.3}, {"pair": "Mn–Mn", "distance_Å": 4.46, "neighbours": 4, "spins": "parallel", "J_meV": -30.4}, {"pair": "Mn–Mn", "distance_Å": 6.31, "neighbours": 4, "spins": "parallel", "J_meV": 0.9}, {"pair": "Mn–Mn", "distance_Å": 9.72, "neighbours": 2, "spins": "parallel", "J_meV": -0.02}]}, "structure": {"origin_choice": 2, "cell": {"a": 4.46, "c": 9.724}, "sites": [["Ba", "2c", 0.25, 0.25, 0.3535], ["Mn", "2a", 0.75, 0.25, 0], ["Sb", "2c", 0.25, 0.25, 0.8338], ["F", "2b", 0.75, 0.25, 0.5]], "relaxed_in": "r²SCAN+rVV10", "starting_structure": "a calculated one from the Materials Project"}, "measured": ["The measured magnetic order is antiferromagnetic, in a G-type pattern, at 4 K, by neutron diffraction, on a powder (Saparov et al., arXiv:1306.5182, 2013).", "The measured Néel temperature is 272 K, by neutron diffraction, on a powder (Saparov et al., arXiv:1306.5182, 2013).", "A real order can be non-collinear, or repeat over a longer distance than any of the few arrangements that are calculated."], "ground_state": {"method": "r²SCAN+rVV10", "program": "dft", "energy_above_hull_meV_per_atom": 0, "magnetic_order": "antiferromagnetic"}, "notes_on_the_results": {"notes": ["In this calculation it is an insulator.", "All of one atom's couplings add up to: Mn +192 meV. In such a sum each counts as positive where it favours this order. The model fades them out between 7 and 14 Å, and each sum is of the faded ones, though the chief couplings are given whole. In the model, parallel spins lie 310 meV per spin above this order, with the structure held.", "This order isn't quite stable in the model, but cooling it in UppASD finds nothing that is lower by a thousandth of its energy.", "In one direction its order has next to no stiffness, since its layers or chains are hardly coupled or since couplings cancel, and a lone layer or chain of such spins never quite orders. So the Monte Carlo's figure is only an estimate: the temperature at which the order spreads across the finite sample that was simulated, or across one of its layers. Whether and where the real crystal orders would depend on its anisotropy and on quantum fluctuations, which are left out. Couplings that oppose this order cancel 39% of those that favour it. The Monte Carlo's figure is sensitive to errors in that share.", "The magnons are from linear spin-wave theory without anisotropy. The long waves' speed in the slowest direction couldn't be settled.", "The response is on a k-mesh of 147 points, with a smearing of 0.05 eV.", "For Cr, Mn, Fe and Ni, r²SCAN's couplings are usually too strong (judging by Alaei et al., arXiv:2504.15764). Classical spins order too low, which partly hides that in the temperature."]}, "run_times": {"this_property": ["r²SCAN single point (8 atoms, 72 k-points, spin-polarised, light settings): 10 s on 4 vCPUs (AMD EPYC).", "r²SCAN single point with exchange couplings (8 atoms, 147 k-points, spin-polarised): 2.0 min on 16 vCPUs (Intel Xeon).", "UppASD, classical Heisenberg Monte Carlo temperature scan with the model's ground state and spin waves (2 spins and 134 couplings per cell, supercells of some thousands of spins): 2.4 min on 2 vCPUs (AMD EPYC).", "UppASD, classical Heisenberg Monte Carlo temperature scan with the model's ground state and spin waves, repeated with runs 16 times as long (2 spins and 134 couplings per cell, supercells of some thousands of spins): 13 min on 4 vCPUs (AMD EPYC).", "Together these used 92 vCPU-minutes."]}}